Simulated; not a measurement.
{"material": "amorphous Sc₀.₆Mg₀.₄O₁.₃ on 4H-SiC", "family": "amorphous insulators on GaN and silicon carbide", "design": {"channel": "4H-SiC", "host": "Sc", "guest": "Mg", "share": 0.4, "nitrogen": 0}, "what": "one cell of amorphous Sc₀.₆Mg₀.₄O₁.₃", "formula": "Mg20Sc30O65", "method": "Quenched from the melt with the learned potential PET-MAD, which also gave the vibrations, and relaxed with its cell in r²SCAN (our DFT code). The gap with vibrations is from one snapshot, so its difference from the gap at rest is noisy. A gap is at Γ. It passes over one filled level for every 20 anions, and up to as many empty ones that are spread over fewer than ten atoms. The optical permittivity is from r²SCAN in VASP.", "check_against_measurements": {"summary": "Barriers for holes were compared with 18 photoemission values from three groups, mostly of simple oxides on GaN. A change of insulator within one group's values was 0.63 eV off, against 1.03 eV for predicting no change, but among the metal oxides alone it was hardly better than predicting no change. Barriers for electrons failed the same check (1.6 eV off, no better than no change), and oxynitrides, the interface's own dipole and the other properties are unchecked.", "properties": {"barrier for holes": {"bar": "missed, with an error in a change of 0.63 eV, where 0.5 was allowed and predicting no change gives 1.03", "least_change_taken_as_resolved": "0.65 eV"}}, "failed": {"barrier for electrons": "an error in a change of 1.63 eV, against a bar of 0.50 and 1.60 for predicting no change"}}, "known_limit": "Against 12 measured cases on GaN and SiC, ten of this method's conduction edges were within about 0.8 eV, as often high as low. MgO's was about 3 eV too low, and that of an oxide of Al and Ti 1.5 eV too high. So a change in the barrier for electrons between insulators was no better than predicting none.", "caveats": ["By our own rule, a cell is partly crystallised if its cations' strongest Bragg peak is over half a perfect crystal's. Glassy ones have 0.15 to 0.4 of it, and some lie between.", "The hybrid's gaps of these glasses can miss those of real films by about 2 eV either way. Silica's is 9.9 eV against a measured 8.9 (Afanas'ev and Stesmans, 2000), and MgO's barriers on GaN are 2.3 eV for holes and 0.1 for electrons, against a measured 1.2 and 2.8 (Supardan and colleagues, 2019)."], "quench_ps": 13.8, "partly_crystallised": false, "density_g_cm3": 3.361, "optical_permittivity_zz": 3.695, "gap_ev": {"r2scan": 4.42, "hse06": 5.464, "dielectric_dependent_pbe0": 6.4, "dielectric_dependent_pbe0_with_vibrations": 6.022}, "cations": {"Mg": {"anions_around": 4.5, "median_bond_angstrom": 2.022}, "Sc": {"anions_around": 5.8, "median_bond_angstrom": 2.115}}, "largest_force_left_ev_angstrom": 0.016, "structure_from_learned_potential": {"lattice_angstrom": [[11.243, 0.0, 0.0], [0.0, 11.243, 0.0], [0.0, 0.0, 11.243]], "sites_fractional": [["O", 0.4368, 0.849, 0.5264], ["Mg", 0.523, 0.4272, 0.1714], ["O", 0.1521, 0.3127, 0.9956], ["O", 0.9589, 0.3835, 0.2313], ["Mg", 0.6082, 0.469, 0.4645], ["O", 0.5726, 0.5083, 0.6423], ["Sc", 0.7834, 0.1544, 0.4566], ["Sc", 0.3515, 0.8107, 0.3686], ["Sc", 0.0447, 0.0536, 0.4221], ["Sc", 0.396, 0.478, 0.7063], ["O", 0.2293, 0.3841, 0.3104], ["Mg", 0.5913, 0.6293, 0.7776], ["O", 0.2507, 0.6611, 0.3957], ["Sc", 0.4714, 0.8628, 0.7506], ["O", 0.0536, 0.0726, 0.2448], ["Sc", 0.731, 0.5451, 0.977], ["Mg", 0.1741, 0.3847, 0.8393], ["Sc", 0.5708, 0.3325, 0.927], ["O", 0.744, 0.6569, 0.8488], ["Sc", 0.8624, 0.8314, 0.3956], ["O", 0.275, 0.532, 0.8453], ["O", 0.0507, 0.9971, 0.6075], ["Sc", 0.3569, 0.5092, 0.3603], ["O", 0.2818, 0.1102, 0.646], ["O", 0.8876, 0.2374, 0.0594], ["Sc", 0.9018, 0.039, 0.7141], ["O", 0.4992, 0.6221, 0.4124], ["O", 0.8696, 0.7427, 0.5571], ["Sc", 0.5602, 0.9944, 0.2449], ["O", 0.3107, 0.3227, 0.7409], ["O", 0.378, 0.7434, 0.9827], ["Sc", 0.6179, 0.6898, 0.3026], ["O", 0.6229, 0.7788, 0.6626], ["O", 0.2964, 0.9821, 0.3765], ["O", 0.329, 0.1073, 0.9154], ["O", 0.5656, 0.044, 0.4293], ["O", 0.994, 0.3722, 0.8467], ["Mg", 0.7216, 0.2512, 0.1262], ["Sc", 0.282, 0.1587, 0.3134], ["O", 0.7393, 0.378, 0.878], ["Sc", 0.029, 0.8153, 0.6076], ["Mg", 0.6604, 0.1173, 0.7195], ["Sc", 0.0025, 0.4024, 0.0412], ["O", 0.4874, 0.8144, 0.2516], ["Mg", 0.6617, 0.0184, 0.9712], ["Mg", 0.4241, 0.1575, 0.0719], ["Sc", 0.0855, 0.6921, 0.3286], ["O", 0.5369, 0.5235, 0.9135], ["O", 0.691, 0.4249, 0.1275], ["O", 0.9368, 0.2251, 0.4189], ["O", 0.2893, 0.892, 0.788], ["Mg", 0.2522, 0.2779, 0.5677], ["O", 0.6832, 0.8252, 0.3913], ["O", 0.0479, 0.8395, 0.4225], ["Sc", 0.3923, 0.0365, 0.5241], ["Mg", 0.7938, 0.7599, 0.7219], ["O", 0.1447, 0.6892, 0.6469], ["O", 0.1047, 0.3847, 0.5814], ["O", 0.7525, 0.0246, 0.6021], ["O", 0.8687, 0.0035, 0.3962], ["Mg", 0.1671, 0.0294, 0.7389], ["Mg", 0.068, 0.9255, 0.1581], ["O", 0.3897, 0.2085, 0.4656], ["Mg", 0.166, 0.1431, 0.0024], ["Sc", 0.3774, 0.5679, 0.9942], ["O", 0.2632, 0.1927, 0.1453], ["O", 0.0291, 0.0885, 0.8403], ["O", 0.9267, 0.8657, 0.7591], ["O", 0.726, 0.1853, 0.2857], ["Sc", 0.0633, 0.3555, 0.3976], ["O", 0.5588, 0.2591, 0.7651], ["Sc", 0.8739, 0.2327, 0.8806], ["O", 0.1397, 0.5214, 0.0794], ["Sc", 0.7071, 0.3716, 0.681], ["Mg", 0.9605, 0.3686, 0.6731], ["O", 0.842, 0.2323, 0.6913], ["Sc", 0.5323, 0.812, 0.0607], ["Sc", 0.6284, 0.9151, 0.5356], ["O", 0.1421, 0.7679, 0.1836], ["O", 0.1129, 0.7483, 0.9047], ["Sc", 0.3105, 0.925, 0.9727], ["O", 0.5073, 0.3987, 0.3393], ["Mg", 0.0149, 0.9027, 0.9122], ["Mg", 0.8655, 0.5764, 0.4974], ["O", 0.3285, 0.4799, 0.5466], ["Mg", 0.164, 0.5513, 0.543], ["O", 0.4241, 0.3492, 0.0407], ["Mg", 0.4939, 0.6839, 0.5696], ["O", 0.0231, 0.5446, 0.4219], ["O", 0.8914, 0.7069, 0.2628], ["O", 0.151, 0.9722, 0.0149], ["O", 0.384, 0.5344, 0.1728], ["Sc", 0.3974, 0.1674, 0.7665], ["O", 0.736, 0.5525, 0.3754], ["O", 0.5102, 0.0275, 0.6796], ["Sc", 0.5454, 0.2298, 0.3832], ["O", 0.6618, 0.2941, 0.5163], ["O", 0.8331, 0.474, 0.626], ["O", 0.4417, 0.9715, 0.09], ["O", 0.7723, 0.0757, 0.8506], ["Sc", 0.2565, 0.3764, 0.1303], ["O", 0.6624, 0.6777, 0.1198], ["O", 0.6026, 0.1802, 0.0184], ["Mg", 0.9245, 0.1948, 0.2348], ["O", 0.5618, 0.8878, 0.8966], ["O", 0.1577, 0.196, 0.4361], ["Mg", 0.7998, 0.7945, 0.1225], ["O", 0.4721, 0.152, 0.2417], ["O", 0.8964, 0.5582, 0.056], ["O", 0.6784, 0.9258, 0.1217], ["Sc", 0.0531, 0.6815, 0.0526], ["O", 0.4204, 0.6772, 0.7278], ["Sc", 0.2407, 0.7085, 0.7938], ["Sc", 0.8379, 0.5173, 0.2294], ["O", 0.9449, 0.843, 0.0565]]}, "structure_after_r2scan": {"lattice_angstrom": [[11.303, 0.13, 0.07], [0.13, 11.024, -0.111], [0.07, -0.111, 11.402]], "sites_fractional": [["O", 0.4361, 0.8493, 0.533], ["Mg", 0.5199, 0.4154, 0.1763], ["O", 0.1569, 0.3192, 0.9979], ["O", 0.9566, 0.3816, 0.2333], ["Mg", 0.617, 0.469, 0.4675], ["O", 0.5748, 0.5123, 0.6417], ["Sc", 0.7868, 0.1538, 0.4546], ["Sc", 0.3618, 0.8045, 0.3727], ["Sc", 0.0468, 0.0494, 0.4177], ["Sc", 0.4006, 0.4744, 0.7093], ["O", 0.2338, 0.3818, 0.3189], ["Mg", 0.5889, 0.6364, 0.7811], ["O", 0.2526, 0.6618, 0.3927], ["Sc", 0.4662, 0.867, 0.7463], ["O", 0.0527, 0.0751, 0.2439], ["Sc", 0.7299, 0.5457, 0.9746], ["Mg", 0.1751, 0.3865, 0.8429], ["Sc", 0.5737, 0.3337, 0.9287], ["O", 0.7414, 0.6599, 0.8493], ["Sc", 0.8675, 0.8247, 0.3901], ["O", 0.2796, 0.531, 0.8536], ["O", 0.0484, 0.9948, 0.6022], ["Sc", 0.3616, 0.5075, 0.3672], ["O", 0.2795, 0.1059, 0.6484], ["O", 0.8877, 0.2364, 0.0572], ["Sc", 0.8967, 0.0347, 0.7071], ["O", 0.4964, 0.6327, 0.4122], ["O", 0.868, 0.7416, 0.5509], ["Sc", 0.5516, 0.9953, 0.2421], ["O", 0.3049, 0.3237, 0.7366], ["O", 0.3779, 0.7422, 0.9925], ["Sc", 0.6187, 0.6877, 0.3009], ["O", 0.6222, 0.7784, 0.6621], ["O", 0.3107, 0.9827, 0.3722], ["O", 0.3351, 0.1111, 0.9195], ["O", 0.5639, 0.0414, 0.4263], ["O", 0.9969, 0.3684, 0.8478], ["Mg", 0.7217, 0.245, 0.1253], ["Sc", 0.2885, 0.1646, 0.3155], ["O", 0.7399, 0.3771, 0.8746], ["Sc", 0.0279, 0.8105, 0.5995], ["Mg", 0.6573, 0.1224, 0.7142], ["Sc", 0.0008, 0.3972, 0.0442], ["O", 0.4914, 0.8135, 0.2498], ["Mg", 0.658, 0.016, 0.9636], ["Mg", 0.4257, 0.1621, 0.0723], ["Sc", 0.0938, 0.6824, 0.3164], ["O", 0.5395, 0.5263, 0.9124], ["O", 0.6854, 0.4221, 0.1234], ["O", 0.9391, 0.2257, 0.4223], ["O", 0.2855, 0.8915, 0.7925], ["Mg", 0.2467, 0.2713, 0.5716], ["O", 0.6884, 0.8228, 0.3862], ["O", 0.0496, 0.8315, 0.4178], ["Sc", 0.3935, 0.0377, 0.5232], ["Mg", 0.7953, 0.7507, 0.7166], ["O", 0.1458, 0.6894, 0.6503], ["O", 0.105, 0.3858, 0.5802], ["O", 0.7498, 0.0251, 0.5964], ["O", 0.8728, 0.0001, 0.3935], ["Mg", 0.1614, 0.0253, 0.7344], ["Mg", 0.0653, 0.9306, 0.1489], ["O", 0.3904, 0.2141, 0.4699], ["Mg", 0.1756, 0.1479, 0.011], ["Sc", 0.383, 0.5625, 0.9976], ["O", 0.2658, 0.1979, 0.1496], ["O", 0.019, 0.0856, 0.8334], ["O", 0.9265, 0.8595, 0.7527], ["O", 0.7324, 0.1903, 0.2869], ["Sc", 0.0647, 0.3539, 0.3998], ["O", 0.5516, 0.2682, 0.7655], ["Sc", 0.8779, 0.2268, 0.878], ["O", 0.126, 0.5228, 0.1051], ["Sc", 0.7109, 0.3767, 0.6845], ["Mg", 0.9632, 0.3697, 0.6764], ["O", 0.8434, 0.233, 0.6918], ["Sc", 0.5308, 0.8105, 0.0618], ["Sc", 0.6302, 0.9102, 0.5327], ["O", 0.1362, 0.7718, 0.1774], ["O", 0.1071, 0.7411, 0.9067], ["Sc", 0.3132, 0.9257, 0.9738], ["O", 0.5158, 0.4026, 0.3447], ["Mg", 0.0115, 0.902, 0.9075], ["Mg", 0.8692, 0.5716, 0.4938], ["O", 0.3354, 0.4926, 0.5526], ["Mg", 0.1662, 0.5524, 0.5425], ["O", 0.4226, 0.3555, 0.037], ["Mg", 0.489, 0.6769, 0.5746], ["O", 0.0284, 0.5452, 0.4232], ["O", 0.8949, 0.7015, 0.252], ["O", 0.1499, 0.9763, 0.0083], ["O", 0.3812, 0.5303, 0.1802], ["Sc", 0.3943, 0.1683, 0.7681], ["O", 0.7395, 0.5508, 0.3743], ["O", 0.5089, 0.0328, 0.6776], ["Sc", 0.5478, 0.23, 0.3904], ["O", 0.6637, 0.2929, 0.5215], ["O", 0.8354, 0.4787, 0.6273], ["O", 0.4361, 0.9741, 0.0971], ["O", 0.7661, 0.075, 0.8439], ["Sc", 0.2529, 0.3855, 0.1391], ["O", 0.6655, 0.6769, 0.1193], ["O", 0.602, 0.1797, 0.0184], ["Mg", 0.9215, 0.1974, 0.2371], ["O", 0.5466, 0.8901, 0.897], ["O", 0.1603, 0.1904, 0.4369], ["Mg", 0.797, 0.7992, 0.1225], ["O", 0.477, 0.1661, 0.2416], ["O", 0.8924, 0.5528, 0.0512], ["O", 0.6722, 0.9293, 0.1163], ["Sc", 0.0431, 0.6827, 0.0543], ["O", 0.4192, 0.6788, 0.7337], ["Sc", 0.2379, 0.7069, 0.7971], ["Sc", 0.8331, 0.515, 0.223], ["O", 0.9388, 0.85, 0.053]]}, "run_times": ["r²SCAN and HSE06 on the channel's crystal in our DFT code (8 atoms): 8 s on 16 vCPUs (Intel Xeon).", "melt, quench and vibrations of the glass with PET-MAD, 6 runs (115 atoms): 2,374 to 2,617 s each on 4 vCPUs (AMD EPYC).", "r²SCAN relaxation of the glass in our DFT code, 6 runs (115 atoms): 91 to 563 s each on 16 vCPUs (AMD EPYC, Intel Xeon).", "levels of the glass in our DFT code, once with HSE06 and twice with dielectric-dependent PBE0, 6 runs (115 atoms): 310 to 725 s each on 16 vCPUs (AMD EPYC, Intel Xeon).", "melt and quench of the insulator on the channel with PET-MAD, 10 runs (288 atoms): 724 to 2,003 s each on 16 vCPUs (AMD EPYC, Intel Xeon).", "r²SCAN relaxation of the stack in our DFT code, 10 runs (384 atoms): 183 to 628 s each on 16 vCPUs (AMD EPYC, Intel Xeon)."]}